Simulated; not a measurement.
{"formula": "MgIr4B4", "space_group": "P4_2/n", "property": "relaxed structure and formation energy", "method": {"name": "r²SCAN", "program": "our DFT code", "known_error": "On alloys and other crystals with few anions or none in our tests, it missed measured formation enthalpies by 0.05 eV per atom and volumes by 1.5% on average. Its competing phases and elements may have used any of our builds. Put on one zero, their energies agreed within 0.13 meV per atom in nine of ten, but about one magnetic run in fifty ended in another state."}, "notes": ["A learned potential took the relaxation's first steps, and DFT finished it. No distortion of lower symmetry was looked for, except any that an order of spins or orbitals brings, so the crystal may be unstable against one.", "The values with spin–orbit coupling rest on a further run, with no atom moved. All the others leave it out. In our tests on six compounds, our DFT code and VASP differed by 0.01 eV per atom on average in the coupling's effect on the formation energy.", "The hull is built from a list of measured and predicted phases of these elements, in the same method. Most of those were relaxed by a learned potential and then loosely by DFT, which in a few left the potential's cell as it was.", "In our tests the cohesive energies of 22 transition metals missed by 0.4 eV per atom on average, and a compound carries its elements' errors in proportion.", "The states at the Fermi level are averaged over about 0.1 eV.", "The formation energy is relative to hcp Mg, fcc Ir and α-rhombohedral B.", "Our list of phases has no other structure of this formula, so none was compared."], "structure": {"origin_choice": 2, "cell": {"a": 7.448, "c": 4.089}, "sites": [["Mg", "2a", 0.25, 0.25, 0.25], ["Ir", "8g", 0.0963, 0.6354, 0.6396], ["B", "8g", 0.0413, 0.9118, 0.6369]], "relaxed_in": "r²SCAN", "before_relaxation": {"source": "a calculated one from the Alexandria database", "space_group": "P4_2/n", "origin_choice": 2, "cell": {"a": 7.485, "c": 4.126}, "sites": [["Mg", "2a", 0.25, 0.25, 0.25], ["Ir", "8g", 0.0973, 0.6345, 0.6391], ["B", "8g", 0.043, 0.9128, 0.6362]]}}, "values": {"formation_energy_eV_per_atom": -0.365, "energy_above_hull_meV_per_atom": 23, "cohesive_energy_eV_per_atom": 6.47, "band_gap_eV": 0.0, "states_at_fermi_level_per_eV_per_atom": 0.47, "unenhanced_sommerfeld_coefficient_mJ_per_K2_per_mol_of_atoms": 1.1, "density_g_per_cm3": 12.25, "volume_Å3_per_atom": 12.6, "magnetic_order": "none", "formation_energy_with_spin_orbit_eV_per_atom": -0.346, "band_gap_with_spin_orbit_eV": 0.0, "states_at_fermi_level_with_spin_orbit_per_eV_per_atom": 0.46, "dimensions_of_bonding": 3, "is_polar": false, "nearest_neighbours_Å": {"B–B": 1.83, "Ir–B": 2.1, "Mg–B": 2.52}, "neighbours": {"Mg": "4 B at 2.52 Å and 4 Ir at 2.75 Å", "Ir": "5 B (4 at 2.10 to 2.17 and 1 at 2.72 Å), 6 Ir (1 at 2.73, 1 at 2.86 and 4 at 2.87 Å) and 1 Mg at 2.75 Å", "B": "1 B at 1.83 Å, 5 Ir (4 at 2.10 to 2.17 and 1 at 2.72 Å) and 1 Mg at 2.52 Å"}, "lowest_mixture_of_other_formulas": [{"formula": "MgIr2B2", "space_group": "Fddd", "share_of_atoms": 0.556, "formation_energy_eV_per_atom": -0.491, "structure_is_by_analogy": true}, {"formula": "IrB", "space_group": "Cmcm", "share_of_atoms": 0.444, "formation_energy_eV_per_atom": -0.26, "structure_is_by_analogy": true}], "energy_above_that_mixture_meV_per_atom": 23}, "notes_on_the_results": {"notes": ["The relaxed crystal is itself among the listed phases, one from Alexandria.", "No lower state came from starting with parallel spins."]}, "run_times": {"relaxation_and_ground_state": ["The learned potential PET-MAD, first guess at the structure, which DFT may not use (18 atoms): 15 s on 4 vCPUs (Intel Xeon).", "Our DFT code, r²SCAN single point, 5 runs (18 atoms): from 8 s (160 k-points, light settings) to 20 s (400 k-points) on 4 vCPUs, summing to 68 s.", "Our DFT code, r²SCAN relaxation (18 atoms, 160 k-points, 6 steps): 47 s on 4 vCPUs (Intel Xeon Platinum 8175M).", "Our DFT code, r²SCAN single point with band energies (18 atoms, 192 k-points, bands at 150 k-points): 31 s on 4 vCPUs (Intel Xeon 6975P-C).", "Our DFT code, r²SCAN single point with density of states (18 atoms, 108 k-points, 864-point k-mesh for the density of states): 45 s on 4 vCPUs (Intel Xeon Platinum 8375C).", "Our DFT code, r²SCAN+SOC single point with density of states (18 atoms, 108 k-points, 864-point k-mesh for the density of states): 4 s on one H100 GPU.", "Together these used 14 vCPU-minutes and 4 s of an H100."]}}